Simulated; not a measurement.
{"material": "amorphous SiO₂/largely crystalline HfO₂ with an oxide layer of 75% Al and 25% Ag", "family": "dipole layers between amorphous silica and largely crystalline hafnia", "design": {"dopant": "Al", "codopant": "Ag", "share": 25}, "added_cations_1e14_per_cm2": {"Ag": 1.81, "Al": 5.44}, "method": "Learned potentials made this structure. NEP89 quenched the two films, and PET-MAD relaxed them, and then, with every mass set to 25 u, melted the middle of the stack at 5000 K, held it at 3200 K for 4.5 ps, cooled it to 1400 K in 9 ps and then to 100 K, and relaxed it. r²SCAN at 500 eV (PAW, Γ point, dipole correction) then relaxed it for up to 12 steps, towards 0.12 eV/Å. Atoms tagged 0 stayed where the potentials put them, and those tagged 2 moved as one body. The undoped stacks' and crystalline oxides' values were calculated beforehand in the DFT code, with the same PAW files. A threshold shift is the vacuum step of a blank, which is the same stack with a layer of HfO₂, less this stack's.", "check_against_measurements": "This method missed its check: for six elements, differences between mean shifts were 0.32 V off, where 0.25 was allowed and predicting no change gives 0.44. That supports a large change's direction, and not its size. The other quantities are unchecked. No measured shift was compared for Ag. Measured with Al alone, in other stacks: +40 mV for each 10¹⁴/cm² (Suarez-Segovia et al., IEEE Electron Device Letters), and +0.12 V for 0.56 nm of its oxide (Zheng et al., IEEE Transactions on Electron Devices, 2022).", "limits": "There is no silicon channel, gate metal or fixed charge, and the layer was put at the interface by hand. The potentials have no explicit long-range electrostatics. PET-MAD's energies favour large dipoles more than r²SCAN's do, so it probably exaggerates differences between layers. The slab's free faces can set its gap. The melt's height is fixed by an assumed volume for each oxide, which the added thickness mostly repeats.", "note": "This is one small glass. Its step scatters from glass to glass by 0.6 to 1.2 V, depending on the layer, so only the mean of many is a prediction. A state's shares are as the DFT code divides it among the atoms, and another division would give other shares.", "zero_of_the_shifts": "The blank only adds HfO₂ to HfO₂, which should shift nothing, yet its vacuum step lies 0.26 ± 0.05 V from that of the stack with no layer, for an unknown cause. So the zero of these shifts is unsure by about that much, and those from the blank were mostly more negative than the measured ones.", "threshold_shift_of_all_cells_V": {"mean": -0.353, "standard_error": 0.078, "cells": 125, "mean_from_the_stack_with_no_layer": -0.095}, "r2SCAN": {"vacuum_step_hafnia_less_silica_eV": -1.347, "slab_gap_eV": 3.434, "highest_filled_state_shares": {"Si": 0.0, "O": 0.35, "Hf": 0.01, "Al": 0.02, "Ag": 0.62}, "lowest_empty_state_shares": {"Si": 0.03, "O": 0.52, "Hf": 0.07, "Al": 0.1, "Ag": 0.28}, "threshold_shift_V": -0.432, "largest_force_left_eV_per_angstrom": 0.064, "dopants": {"Ag": {"effective_coordination_number": 2.67, "oxygen_bond_angstrom": 2.255, "share_of_its_oxygens_on_Si": 0.5, "share_of_its_oxygens_on_Hf": 0.17}, "Al": {"effective_coordination_number": 3.92, "oxygen_bond_angstrom": 1.766, "share_of_its_oxygens_on_Si": 0.37, "share_of_its_oxygens_on_Hf": 0.58}}, "Si_O_Si_bridges": 44, "oxygens_on_one_Si": 8, "O_O_bonds": 0}, "structure_from_the_learned_potentials": {"cell_angstrom": [10.5, 10.5, 28.0], "elements": "Si O O Si O O O O O O O O O O Si O O O O Si O Si O Si O O O Si O O Si O Si Si O O O O O Si O O Si Si Si Si Si O O O O O O Si Si O O O Si Si Si Si O O O O O O Si Si O O O O O Hf O O Hf Hf O O O Hf Hf O Hf O Hf O O Hf O O O O O O O O O O Hf Hf O Hf O Hf Hf Hf O O Hf O O O O O O O O Hf O O O O O O Hf O O Hf O Hf Hf O Hf O Hf Hf Hf O O O Al Al O Al O O O O O Ag Al Al Al O Ag O O O", "tags": "011000001100101101111111010100100110011011101011111001101100001100000110122221121212221222111222221221211121111121112211121121211222111122212122111111111111111111", "positions_angstrom": [[5.218, 5.362, 7.793], [3.217, 7.38, 10.753], [8.126, 3.68, 9.089], [4.324, 3.213, 5.904], [1.137, 1.319, 5.72], [6.629, 0.207, 5.922], [0.399, 10.289, 7.874], [4.559, 6.758, 7.234], [2.291, 5.319, 9.154], [2.954, 1.812, 12.274], [2.836, 3.386, 5.262], [2.194, 7.564, 6.45], [0.737, 8.568, 10.04], [7.838, 1.337, 8.04], [1.782, 3.759, 8.955], [9.346, 5.819, 10.038], [4.456, 1.588, 6.033], [9.006, 9.144, 9.615], [5.658, 6.717, 11.543], [10.292, 1.199, 11.39], [5.425, 5.29, 9.387], [4.375, 9.864, 9.221], [3.608, 0.438, 10.096], [6.64, 2.662, 12.157], [0.028, 6.51, 5.302], [9.887, 10.174, 11.965], [10.154, 7.907, 7.455], [10.019, 5.998, 11.524], [5.563, 3.87, 5.028], [4.366, 4.037, 7.327], [2.651, 1.517, 10.758], [4.326, 9.26, 6.082], [7.028, 4.199, 5.73], [9.399, 4.661, 8.884], [9.604, 7.562, 11.916], [3.38, 8.829, 8.446], [7.637, 2.713, 5.938], [5.257, 8.972, 10.246], [5.614, 1.995, 13.23], [1.472, 2.885, 5.999], [3.683, 4.974, 11.373], [5.696, 10.316, 14.722], [4.616, 7.986, 11.375], [0.607, 7.782, 6.132], [2.545, 5.915, 10.678], [0.201, 0.11, 6.253], [9.887, 8.854, 10.98], [6.168, 4.201, 11.814], [1.143, 0.927, 10.588], [8.057, 2.705, 12.889], [6.464, 2.277, 15.772], [1.792, 2.91, 7.59], [9.182, 0.542, 5.941], [5.245, 5.229, 11.004], [7.907, 2.11, 9.487], [9.522, 5.233, 7.351], [6.716, 1.989, 10.622], [2.693, 2.906, 9.942], [10.381, 8.952, 8.687], [7.81, 1.194, 6.438], [5.103, 0.162, 6.474], [3.623, 8.076, 7.021], [0.202, 3.796, 9.314], [9.193, 1.616, 10.329], [5.194, 0.178, 8.082], [0.514, 9.245, 5.418], [6.644, 5.122, 7.025], [0.252, 3.848, 5.526], [9.777, 5.136, 5.764], [5.509, 1.413, 14.773], [1.133, 5.843, 11.472], [8.309, 4.967, 5.042], [0.209, 1.921, 18.825], [5.396, 8.46, 21.147], [5.398, 5.741, 20.963], [1.9, 6.996, 22.544], [1.899, 5.742, 20.963], [8.854, 2.077, 17.214], [8.88, 5.912, 18.827], [5.394, 1.74, 22.536], [7.25, 9.854, 19.343], [3.644, 0.447, 22.901], [3.594, 9.881, 19.364], [7.145, 9.578, 21.433], [0.147, 4.333, 21.45], [1.894, 3.215, 21.154], [3.752, 8.636, 17.769], [7.143, 2.888, 22.97], [8.893, 1.74, 22.539], [8.896, 3.219, 21.158], [8.776, 4.62, 17.263], [3.108, 3.801, 16.082], [5.443, 4.734, 16.848], [7.145, 8.142, 22.967], [1.89, 0.492, 20.95], [8.9, 5.746, 20.969], [8.893, 0.493, 20.95], [1.898, 8.462, 21.146], [8.776, 7.334, 17.258], [0.144, 2.887, 22.972], [5.394, 0.489, 20.949], [6.948, 1.879, 18.759], [3.646, 4.33, 21.443], [1.946, 0.916, 18.834], [0.12, 4.607, 19.261], [5.329, 5.832, 18.884], [3.648, 8.144, 22.965], [1.9, 5.875, 18.862], [7.199, 3.29, 17.337], [10.468, 3.347, 17.108], [7.113, 7.098, 19.162], [3.636, 4.658, 19.269], [5.397, 6.994, 22.546], [3.732, 7.151, 19.159], [2.048, 7.456, 17.431], [3.74, 1.855, 18.677], [7.143, 0.446, 22.906], [3.65, 5.699, 22.918], [5.456, 9.828, 17.496], [8.865, 9.798, 17.31], [1.831, 2.23, 16.834], [3.647, 9.579, 21.429], [7.034, 4.538, 19.201], [1.642, 4.751, 17.132], [7.147, 5.699, 22.923], [5.945, 7.248, 14.676], [8.897, 8.465, 21.155], [0.215, 9.862, 19.132], [8.981, 0.731, 18.747], [5.397, 3.214, 21.151], [0.154, 5.7, 22.926], [1.893, 1.74, 22.537], [5.42, 7.295, 17.287], [5.324, 0.744, 18.928], [7.175, 8.562, 17.796], [0.643, 7.887, 15.497], [0.148, 9.58, 21.431], [0.142, 0.446, 22.906], [8.899, 6.997, 22.551], [10.496, 8.432, 17.445], [7.146, 4.333, 21.448], [2.234, 10.168, 17.192], [3.644, 2.888, 22.967], [0.151, 8.143, 22.965], [2.487, 0.844, 15.886], [4.977, 8.764, 14.388], [3.606, 8.512, 15.549], [2.295, 7.294, 15.655], [1.577, 0.721, 14.453], [10.077, 3.404, 15.139], [4.373, 8.679, 12.773], [4.011, 1.732, 15.492], [0.151, 2.283, 12.603], [7.48, 6.297, 13.369], [5.15, 6.248, 15.86], [1.802, 2.16, 13.491], [9.49, 3.446, 13.508], [0.114, 7.089, 18.948], [0.311, 9.413, 14.016], [9.421, 5.072, 12.705], [2.297, 3.568, 14.403], [3.431, 5.875, 15.513]]}, "structure_after_r2SCAN": {"cell_angstrom": [10.5, 10.5, 28.0], "elements": "Si O O Si O O O O O O O O O O Si O O O O Si O Si O Si O O O Si O O Si O Si Si O O O O O Si O O Si Si Si Si Si O O O O O O Si Si O O O Si Si Si Si O O O O O O Si Si O O O O O Hf O O Hf Hf O O O Hf Hf O Hf O Hf O O Hf O O O O O O O O O O Hf Hf O Hf O Hf Hf Hf O O Hf O O O O O O O O Hf O O O O O O Hf O O Hf O Hf Hf O Hf O Hf Hf Hf O O O Al Al O Al O O O O O Ag Al Al Al O Ag O O O", "tags": "011000001100101101111111010100100110011011101011111001101100001100000110122221121212221222111222221221211121111121112211121121211222111122212122111111111111111111", "positions_angstrom": [[5.218, 5.362, 7.793], [3.255, 7.358, 10.661], [8.146, 3.697, 9.086], [4.324, 3.213, 5.904], [1.137, 1.319, 5.72], [6.629, 0.207, 5.922], [0.399, 10.289, 7.874], [4.559, 6.758, 7.234], [2.3, 5.301, 9.138], [2.958, 1.797, 12.229], [2.836, 3.386, 5.262], [2.194, 7.564, 6.45], [0.746, 8.575, 10.034], [7.838, 1.337, 8.04], [1.802, 3.74, 8.958], [9.382, 5.851, 10.001], [4.456, 1.588, 6.033], [9.006, 9.144, 9.606], [5.678, 6.686, 11.512], [10.332, 1.203, 11.296], [5.414, 5.266, 9.38], [4.403, 9.84, 9.208], [3.667, 0.386, 10.136], [6.646, 2.628, 12.087], [0.028, 6.51, 5.302], [9.915, 10.206, 11.917], [10.154, 7.907, 7.455], [10.039, 6.03, 11.487], [5.563, 3.87, 5.028], [4.366, 4.037, 7.327], [2.689, 1.491, 10.714], [4.326, 9.26, 6.082], [7.028, 4.199, 5.73], [9.428, 4.663, 8.881], [9.61, 7.58, 11.896], [3.38, 8.829, 8.446], [7.637, 2.713, 5.938], [5.331, 8.909, 10.149], [5.625, 1.891, 13.101], [1.472, 2.885, 5.999], [3.674, 4.97, 11.377], [5.753, 10.198, 14.562], [4.656, 7.952, 11.278], [0.607, 7.782, 6.132], [2.558, 5.909, 10.648], [0.201, 0.11, 6.253], [9.895, 8.872, 10.967], [6.144, 4.161, 11.793], [1.179, 0.922, 10.495], [8.06, 2.707, 12.818], [6.461, 2.145, 15.612], [1.792, 2.91, 7.59], [9.182, 0.542, 5.941], [5.238, 5.205, 10.994], [7.921, 2.124, 9.458], [9.522, 5.233, 7.351], [6.721, 1.975, 10.56], [2.761, 2.879, 9.894], [10.381, 8.952, 8.687], [7.81, 1.194, 6.438], [5.103, 0.162, 6.474], [3.623, 8.076, 7.021], [0.224, 3.791, 9.332], [9.214, 1.607, 10.26], [5.194, 0.178, 8.082], [0.514, 9.245, 5.418], [6.644, 5.122, 7.025], [0.252, 3.848, 5.526], [9.777, 5.136, 5.764], [5.511, 1.283, 14.621], [1.153, 5.884, 11.459], [8.309, 4.967, 5.042], [0.203, 1.786, 18.631], [5.383, 8.328, 20.887], [5.384, 5.608, 20.703], [1.886, 6.863, 22.284], [1.885, 5.609, 20.703], [8.876, 1.976, 17.004], [8.857, 5.808, 18.57], [5.381, 1.608, 22.276], [7.244, 9.716, 19.085], [3.631, 0.314, 22.641], [3.583, 9.766, 19.11], [7.132, 9.445, 21.173], [0.133, 4.2, 21.19], [1.88, 3.083, 20.894], [3.737, 8.517, 17.529], [7.13, 2.755, 22.71], [8.88, 1.608, 22.279], [8.883, 3.086, 20.898], [8.765, 4.515, 17.025], [3.181, 3.704, 15.978], [5.397, 4.591, 16.598], [7.132, 8.009, 22.706], [1.876, 0.359, 20.689], [8.887, 5.614, 20.709], [8.88, 0.361, 20.69], [1.885, 8.33, 20.886], [8.76, 7.214, 17.001], [0.131, 2.754, 22.712], [5.381, 0.357, 20.689], [6.965, 1.736, 18.545], [3.633, 4.198, 21.183], [1.949, 0.8, 18.596], [0.099, 4.474, 18.995], [5.311, 5.703, 18.635], [3.634, 8.011, 22.705], [1.894, 5.788, 18.62], [7.225, 3.162, 17.142], [10.501, 3.256, 16.972], [7.101, 6.977, 18.908], [3.629, 4.531, 19.001], [5.384, 6.861, 22.285], [3.718, 7.032, 18.921], [2.025, 7.357, 17.202], [3.759, 1.737, 18.426], [7.13, 0.313, 22.646], [3.636, 5.566, 22.658], [5.444, 9.695, 17.247], [8.854, 9.682, 17.048], [1.848, 2.126, 16.683], [3.634, 9.446, 21.169], [7.016, 4.412, 18.954], [1.664, 4.654, 16.934], [7.134, 5.566, 22.663], [5.948, 7.167, 14.492], [8.884, 8.332, 20.895], [0.208, 9.727, 18.879], [8.976, 0.596, 18.499], [5.383, 3.082, 20.891], [0.141, 5.567, 22.666], [1.88, 1.608, 22.277], [5.403, 7.162, 17.059], [5.327, 0.614, 18.672], [7.166, 8.438, 17.539], [0.618, 7.714, 15.259], [0.135, 9.448, 21.171], [0.128, 0.313, 22.646], [8.886, 6.864, 22.291], [10.479, 8.307, 17.194], [7.133, 4.2, 21.188], [2.212, 10.048, 16.95], [3.631, 2.755, 22.706], [0.138, 8.01, 22.705], [2.47, 0.761, 15.69], [4.982, 8.681, 14.23], [3.583, 8.394, 15.332], [2.278, 7.158, 15.429], [1.499, 0.718, 14.3], [10.161, 3.345, 14.987], [4.357, 8.692, 12.636], [4.017, 1.58, 15.325], [0.173, 2.328, 12.461], [7.577, 6.229, 13.38], [5.141, 6.13, 15.633], [1.774, 2.178, 13.397], [9.511, 3.434, 13.398], [0.094, 6.966, 18.701], [0.267, 9.415, 14.006], [9.433, 5.077, 12.641], [2.38, 3.528, 14.3], [3.432, 5.776, 15.327]]}, "run_times": ["melt and quench of 2 cells with the learned potential PET-MAD, 64 runs (162 atoms): 2,179 to 6,500 s each on 4 vCPUs (AMD EPYC, Intel Xeon).", "r²SCAN relaxation, 127 runs (162 atoms): 92 to 948 s each on 16 vCPUs (AMD EPYC, Intel Xeon).", "HSE06 single point, 4 runs (162 atoms): 328 to 1,134 s each on 16 vCPUs (AMD EPYC, Intel Xeon)."]}